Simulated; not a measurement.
{"formula": "FeCo7", "space_group": "Fmmm", "property": "vacancy", "of": {"defect": "Fe vacancy", "charge": 0}, "method": {"name": "r²SCAN supercell, relaxed in a fixed cell", "program": "dft", "known_error": "In 25 pure metals the vacancy's energy was 0.3 eV from the measured one on average and up to 1.1 eV off; no alloy or metallic compound was checked, and of magnetic compounds only two oxides, whose O vacancies were 0.3 and 0.9 eV too high."}, "notes": ["It is in a ferromagnetic supercell of 96 atoms that repeats every 10.0 Å.", "In the compound the chemical potential of Fe is at most its element's, and wherever it is lower, the vacancy costs less by as much.", "The remaining notes are on the crystal's structure and ground state.", "r²SCAN puts the magnetic metals Cr, Fe and Co too low in energy beside many of their compounds, so one that has been made can seem unstable, most of all where that element is among its competing phases.", "r²SCAN can give a metal moments that are too large, or that the real one lacks, and can choose the wrong order."], "structure": {"cell": {"a": 4.98, "b": 7.047, "c": 9.985}, "sites": [["Fe", "4a", 0, 0, 0], ["Co", "4b", 0, 0, 0.5], ["Co", "8i", 0, 0, 0.2525], ["Co", "16j", 0.25, 0.25, 0.1266]], "relaxed_in": "r²SCAN", "starting_structure": "a calculated one from the Alexandria database"}, "values": {"formation_energy_with_its_atom_put_in_its_element_eV": 1.91, "the_same_with_no_atom_moved_eV": 2.04, "element_as": "ferromagnetic bcc Fe (space group Im-3m)", "change_of_net_moment_muB": -2.2}, "ground_state": {"method": "r²SCAN", "program": "dft", "energy_above_hull_meV_per_atom": 48, "magnetic_order": "ferromagnetic"}, "notes_on_the_results": {"notes": ["Relaxing moves the nearest atoms: 12 Co by 0.05 Å inwards on average.", "A learned potential (PET-OMat) gave DFT its first guess, and found no other low minimum by pushing the atoms around this vacancy."]}, "run_times": {"this_property": ["The learned potential PET-OMat, relaxations of a supercell with a vacancy (95 atoms, 1 defect position): 38 s on 16 vCPUs (AMD EPYC).", "r²SCAN relaxation in a fixed cell, 2 runs (3×3×3 k-mesh, spin-polarised, 4 steps): 2.4 min (96 atoms) and 4.8 min (95 atoms) on 16 vCPUs (Intel Xeon).", "r²SCAN single point, 3 runs (spin-polarised): from 13 s (8 atoms, 1,728 k-points) to 12 min (95 atoms, 144 k-points) on 16 vCPUs, summing to 15 min.", "r²SCAN single point (8 atoms, 324 k-points, spin-polarised): 23 s on 4 vCPUs (Intel Xeon).", "Together these used 6.2 vCPU-hours.", "Its runs, timed or not, include those on the perfect crystal, but not any shared ones behind its element's energy."]}}